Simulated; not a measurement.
{"formula": "GdCd4O(BO3)3", "space_group": "Cm", "property": "relaxed structure and ground state", "method": {"name": "vdW-DF-cx", "program": "VASP 6.6.1", "in_general": "The crystal is relaxed with density functional theory in VASP, a plane-wave PAW code, using vdW-DF-cx, a nonlocal van der Waals functional, with spin. DFT starts from a learned potential's guess (PET-MAD or PET-OMat) where that lies near the starting structure, and from the starting structure too where the guess goes far. A few collinear magnetic orders are tried wherever a moment survives, and the relaxation keeps the starting symmetry unless such an order lowers it. All this is at 0 K, for perfectly ordered crystals, without zero-point energy, spin–orbit coupling or a Hubbard U. VASP gives the energies, forces and stresses, and our own optimiser moves the atoms and the cell, with the stress corrected for the finite cutoff."}, "caution": "Some of these results are doubtful; see the notes after them.", "structure": {"cell": {"a": 7.919, "b": 15.683, "c": 3.521, "beta": 99.81}, "sites": [["Gd", "2a", 0.0027, 0, -0.0104], ["Cd", "4b", 0.1444, 0.3876, 0.3375], ["Cd", "4b", 0.2677, 0.1849, 0.632], ["B", "2a", 0.3749, 0, 0.7083], ["B", "4b", 0.4597, 0.3038, 0.091], ["O", "2a", 0.2005, 0, 0.5763], ["O", "2a", 0.823, 0, 0.4191], ["O", "4b", 0.0988, 0.1425, 0.0668], ["O", "4b", 0.2978, 0.3249, 0.8981], ["O", "4b", 0.4614, 0.0771, 0.7733], ["O", "4b", 0.4842, 0.2332, 0.3271]], "relaxed_in": "vdW-DF-cx", "starting_structure": "a measured one from the Crystallography Open Database", "before_relaxation": {"space_group": "Cm", "cell": {"a": 7.992, "b": 15.777, "c": 3.494, "beta": 100.22}, "sites": [["Gd", "2a", 0, 0, 0], ["Cd", "4b", 0.1487, 0.3878, 0.3389], ["Cd", "4b", 0.2664, 0.1782, 0.6449], ["B", "2a", 0.3818, 0, 0.7086], ["B", "4b", 0.4558, 0.3014, 0.0906], ["O", "2a", 0.2108, 0, 0.5966], ["O", "2a", 0.8248, 0, 0.4146], ["O", "4b", 0.094, 0.1472, 0.0786], ["O", "4b", 0.2939, 0.3209, 0.8846], ["O", "4b", 0.4627, 0.0771, 0.7616], ["O", "4b", 0.4752, 0.2303, 0.2996]]}}, "values": {"volume_Å3_per_atom": 11.97, "density_g_per_cm3": 6.16, "formation_energy_eV_per_atom": -2.082, "band_gap_eV": 2.06, "least_direct_gap_eV": 2.21, "magnetic_order": "ferromagnetic", "net_spin_moment_μB_per_formula_unit": 7.0, "largest_atomic_spin_moment_μB": 6.78}, "measured": ["Measured at an unlisted temperature: a = 7.992 Å, b = 15.777 Å, c = 3.494 Å and β = 100.22° (Zou et al., Journal of Materials Chemistry, 2012; COD 7208618). The relaxed volume is 0.6% smaller. In the measured cell, the relaxed fractional coordinates put every atom within 0.12 Å of its measured place."], "notes_on_the_results": {"notes": ["Relaxed GdCd₄O(BO₃)₃: space group Cm, 18 atoms in the primitive cell, 11.97 Å³ per atom, 6.16 g/cm³", "Neighbours: Gd has 6 O at 2.25 to 2.37 Å [GdO₆ octahedron, angles 75 to 104°; 2 more O at 3.18 Å]. Cd1 has 6 O at 2.25 to 2.35 Å [CdO₆ octahedron, angles 79 to 102°]. Cd2 has 7 O at 2.28 to 2.84 Å [1 more O at 2.95 Å]. B1 and B2 have 3 O at 1.38 to 1.40 Å. O1 has 1 B at 1.38 Å and 2 Gd at 2.31 and 2.37 Å. O2 has 2 Gd at 2.25 and 2.26 Å and 2 Cd at 2.25 Å. O3 has 1 B at 1.40 Å, 2 Cd at 2.30 Å and 1 Gd at 2.36 Å. O4 and O5 have 1 B at 1.38 to 1.39 Å and 3 Cd at 2.28 to 2.38 Å. O6 has 1 B at 1.38 Å and 4 Cd (2 at 2.28 to 2.30 and 2 at 2.65 to 2.84 Å). The shortest Cd–B distance is 2.75 Å, Cd–Cd 3.43 Å, Gd–Gd 3.52 Å and Gd–Cd 3.72 Å.", "Formation energy: −2.082 eV per atom, from hcp Gd (space group P6_3/mmc, antiferromagnetic in vdW-DF-cx, unlike the real metal), hcp Cd (space group P6_3/mmc), α-rhombohedral B (space group R-3m) and O₂ molecules.", "Magnetism: undecided, since the lowest states are too close to rank with confidence. One has opposed spins and no net moment, and the results here are for another, which is ferromagnetic, with a net moment of 7.00 μB per formula unit (μ₀M = 0.379 T). The moments within atomic spheres, whose radii are about 0.4 of each atom's shortest bond and so grow with it, are Gd 6.78 μB.", "No state is clearly lower than this one, of those found from seven collinear starts. On the structure relaxed from parallel spins, rougher runs with fewer k-points give the states these energies in meV per Gd, by the share of Gd–Gd pairs that are opposed: all at 3.52 Å, none at 7.92 Å and all at 8.78 Å, −5.0; all at 3.52 Å, all at 7.92 Å and half at 8.78 Å, −4.7; all at 3.52 Å, none at 7.92 Å and none at 8.78 Å, −4.3; half at 3.52 Å, all at 7.92 Å and half at 8.78 Å, −3.1; parallel, 0. With the full k-points, and relaxed only where that promised a gain, the best other state lies 4.4 meV per Gd lower. That is within these runs' error, and here parallel spins are shown. The list leaves out further states, from −1.9 up.", "Band gap (vdW-DF-cx): 2.06 eV, indirect, from the zone-boundary point k = (0, 1, 0) to Γ. Both edges belong to the majority spin. The least direct gap within one spin is 2.21 eV, at Γ. Here k is in the reciprocal axes of the conventional cell."]}, "run_times": {"this_calculation": ["VASP, vdW-DF-cx single point, 15 runs (spin-polarised): from 63 s (18 atoms, 20 k-points, light settings) to 20 min (72 atoms, 8 k-points, light settings) on 32 vCPUs, summing to 79 min.", "The learned potential PET-OMat, finite-difference Hessian to precondition DFT's relaxation (18 atoms): 13 s on 4 vCPUs (AMD EPYC).", "VASP, vdW-DF-cx relaxation (18 atoms, 24 k-points, spin-polarised, 6 steps): 4.8 min on 32 vCPUs (AMD EPYC).", "VASP, vdW-DF-cx single point with band energies (18 atoms, 120 k-points, bands at 106 k-points, spin-polarised): 7.4 min on 32 vCPUs (AMD EPYC).", "Together these used 49 vCPU-hours."]}}